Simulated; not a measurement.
{"step": "H in the O vacancy → the vacancy + H on a nearby anion, in a cell of charge +1", "site": "a vacancy of O", "place": "6.0 Å into the amorphous HfO₂ from interface 2, amorphous In₃GaZn₂O₈ over amorphous HfO₂", "stack": "amorphous HfO₂ on amorphous In₃GaZn₂O₈", "series": ["the reactions of one O vacancy (at O194, a vacancy of O) in a stack of amorphous HfO₂ on amorphous In₃GaZn₂O₈, by the reagent", "the step H in the O vacancy → the vacancy + H on a nearby anion, in a cell of charge +1, at the O vacancy of amorphous HfO₂ in a stack of amorphous HfO₂ on amorphous In₃GaZn₂O₈, by its depth at interface 2, amorphous In₃GaZn₂O₈ over amorphous HfO₂", "H in the O vacancy → the vacancy + H on a nearby anion, in a cell of charge +1, at the vacancy that O194 leaves in a stack of amorphous HfO₂ on amorphous InGa₃Zn₂O₈, and in stacks made from the same glass, by the channel's share of In among In and Ga"], "model": "The clean cell has 260 atoms and is 11.0 × 11.0 Å in the plane. It repeats 14 Å of amorphous In₃GaZn₂O₈ and 12 Å of amorphous HfO₂, with no vacuum. The periodic stack has 14 Å of amorphous In₃GaZn₂O₈ and 12 Å of amorphous HfO₂, with two abrupt interfaces and no hydrogen. Both glasses were melted and quenched together, with walls to keep their cations from mixing, on the learned potential NEP89, and then annealed on the learned potential PET-MAD, while a restraint kept the layers from polarising along the normal. This one was chosen from 8 that r²SCAN relaxed, by their energies, gaps, built-in fields and odd coordinations. It was quenched as InGaZnO₄, and In then replaced half of the Ga, evenly in depth and on the sites with more neighbours. r²SCAN aged it by keeping whichever of 812 local disturbances lowered it, and relaxed its atoms and its period at a fixed area. The glass rearranged on that replacement, with atoms moving by up to 2.3 Å, so a site may have other neighbours than in the InGaZnO₄ stack. The disorder of so small a cell leaves a built-in field of about 0.4 V/nm in the amorphous In₃GaZn₂O₈, in r²SCAN. It is one model of many possible local structures.", "method": "Plane-wave PAW DFT in our DFT code, with waves that fade out about a cutoff of 510 eV and end at 561, the one k-point (¼, ¼, ¼) and 0.01 eV of Gaussian smearing. A model of springs sketched routes for this step, with its possible partners and the sides from which they meet. A learned potential followed those, and proposed 4 routes. The meta-GGA r²SCAN took a single point at each one's top, and relaxed the ends of the lowest 2, with all atoms free in a fixed lattice. It ran a climbing-image nudged elastic band of five inner images on 1 of them. The screened hybrid HSE06 then relaxed that route's ends and band again. The values in the double range-separated hybrid HISS are single points on HSE06's structures. A charge's periodic images are removed by this study's own solution of Komsa and Pasquarello's model for layered dielectrics. A band edge is the bulk's in the same functional, lined up by the potential in its layer. Every functional's start, top and end were solved with a search for lower electronic states. This is one step at one site of one model, and another mechanism can be lower. The energies have no vibrations, tunnelling or temperature.", "known_errors": "Against 10 measured activation energies of H₂'s reaction with dangling bonds and of the H's loss, with zero-point terms, HSE06 was 0.35 eV off on average (16% of their size). That missed our marks, but beat predicting no change between like cases. The others' mean misses were: HISS 0.36 eV (17%), r²SCAN 0.39 eV (18%). At the Si and Ge of a channel, its barriers counted from H₂ in the gas were on average 0.33 eV too low (21%), and its energies to free an H atom 0.48 eV too high (18%). Some of the measured barriers count from H₂ dissolved in the oxide, which could move that first error by 0.1 eV (6%) either way. Those are all in Si, SiGe, SiC or SiO₂, and no other material's, passivant's or step's energy was checked. In 162 cases drawn at random, a wider search from another seed found a top over 0.1 eV lower in r²SCAN for 11, by up to 1.05 eV (65% of its barrier). In 124 cases, VASP's r²SCAN barrier on the same structures differed by 0.01 eV on average (0.9%).", "notes": ["In HSE06 and r²SCAN an atom over 5 Å away moves by over 0.4 Å between the ends, so the energies may include a change in the stack itself.", "The two paths differ in whether In5–O195, In9–O250, In27–O207 and In27–O240 change, so some of the functionals' spread may come from that.", "In HSE06, HISS and r²SCAN the end has two electrons in the stack's own bands, or on atoms further from the site. Its energy then may depend on this thin cell, so no barrier or reaction energy uses it.", "In r²SCAN the top is lower with more unpaired spins than the path had, and has that state's energy, without a relaxation of its own."], "conventions": "The reaction energy is the end's less the start's. Each is this route's own local minimum, with the reactants or the products side by side, and their lowest form can lie well under it. Atoms keep their numbers in the clean stack, but for added ones and the site's own H, which follow those, and z runs across the layers. Each near atom is given in one periodic image, so a bond may cross the cell's edge. An IAO charge is an atom's charge in our DFT code's intrinsic atomic orbitals. This thin cell's gap is wider than the bulk's, so it can hold a carrier on atoms that it would leave in a thick layer.", "bonds_in_HSE06": {"broken": ["In5–O191", "In5–O195", "In9–O218", "In9–O250", "In27–O207", "Hf158–H261", "Hf163–H261", "Hf177–H261", "Hf178–O252"], "formed": ["In5–O260", "In27–O240", "O92–H261", "Hf144–O195"]}, "barrier_eV": {"HSE06": 2.85, "HISS": 3.04, "r²SCAN": 2.85}, "agreement_of_the_functionals": {"spread_of_the_barrier": "0.19 eV, or 7% of HSE06's barrier"}, "paths": {"HSE06": {"distance_along_it_angstrom": [0.0, 0.64, 1.44, 2.17, 2.98, 3.68, 4.42], "uncorrected_energy_eV": [0.0, 0.7, 2.85, 2.35, 1.23, 0.74, 0.65], "lengths_angstrom": {"In5–O191": [2.21, 2.2, 2.21, 2.22, 2.28, 2.36, 2.75], "In5–O195": [2.48, 2.51, 2.52, 2.56, 2.77, 3.07, 3.43], "In5–O260": [3.15, 3.15, 3.14, 3.11, 2.94, 2.66, 2.25], "In9–O218": [2.46, 2.46, 2.46, 2.47, 2.5, 2.55, 2.81], "In9–O250": [2.35, 2.35, 2.36, 2.38, 2.47, 2.55, 2.66], "In27–O207": [2.29, 2.27, 2.26, 2.3, 2.48, 2.66, 2.83], "In27–O240": [2.66, 2.69, 2.7, 2.66, 2.44, 2.31, 2.24], "O92–H261": [3.1, 2.68, 2.37, 1.77, 1.14, 0.98, 0.98], "Hf144–O195": [2.99, 2.96, 2.94, 2.92, 2.78, 2.56, 2.43], "Hf158–H261": [2.02, 2.55, 3.2, 3.88, 4.23, 4.34, 4.36], "Hf163–H261": [2.16, 2.13, 2.19, 2.54, 2.75, 2.89, 2.89], "Hf177–H261": [2.24, 2.13, 2.17, 2.7, 3.19, 3.48, 3.5], "Hf178–O252": [2.82, 2.79, 3.08, 3.22, 3.44, 3.36, 3.36], "O252–H261": [2.37, 2.01, 1.13, 0.99, 1.3, 1.71, 1.73]}}, "r²SCAN": {"distance_along_it_angstrom": [0.0, 0.77, 1.36, 2.16, 2.98, 3.68, 4.4], "uncorrected_energy_eV": [0.0, -0.01, 0.59, 2.83, 1.39, 0.84, 0.45], "lengths_angstrom": {"In5–O191": [2.24, 2.4, 2.42, 2.43, 2.5, 2.56, 2.68], "In5–O260": [3.03, 2.5, 2.48, 2.46, 2.39, 2.34, 2.29], "In9–O218": [2.5, 2.7, 2.72, 2.72, 2.75, 2.77, 2.81], "O92–H261": [3.11, 3.11, 2.71, 2.38, 1.83, 1.22, 0.98], "Hf144–O195": [2.92, 2.51, 2.49, 2.48, 2.45, 2.44, 2.43], "Hf158–H261": [2.01, 2.01, 2.5, 3.18, 3.82, 4.14, 4.36], "Hf163–H261": [2.17, 2.17, 2.14, 2.2, 2.59, 2.73, 2.88], "Hf177–H261": [2.23, 2.24, 2.14, 2.19, 2.74, 3.14, 3.52], "Hf178–O252": [2.83, 2.88, 2.84, 3.14, 3.39, 3.54, 3.36], "O252–H261": [2.37, 2.36, 2.04, 1.15, 0.99, 1.23, 1.74]}}}, "hydrogen's_vibrations_in_r²SCAN": {"moving_atoms_with_all_others_held": ["H261"], "harmonic_modes_per_cm": {"start": [1000, 1031, 1390], "top": ["1202i", 1229, 1436], "end": [737, 1122, 3214]}, "zero_point_energy_to_add_eV": {"barrier": {"H": -0.047, "D": -0.033}, "reverse_barrier": {"H": -0.149, "D": -0.106}, "reaction_energy": {"H": 0.102, "D": 0.072}}}, "rates": {"about": "Estimates as (kT/h) exp(−barrier/kT), with any zero-point term above, and with no entropy or tunnelling. They are for atoms that already lie as at that end, so the supply of a reactant isn't in them. A barrier under 0.15 eV has none, nor has a path with no top between its ends, or an end that is held or that lies over a dip. The isotope ratio is from the harmonic partition functions of the modes above. An error of 0.1 eV is a factor of 18 at 125 °C, and of 6 at 400 °C.", "forward at 125 °C": {"log10_per_second": {"HSE06": -22.6, "HISS": -25.0, "r²SCAN": -22.6}, "spread_in_decades": 2.4, "rate_over_that_with_D_for_every_moving_H": 1.6}, "forward at 400 °C": {"log10_per_second": {"HSE06": -7.8, "HISS": -9.3, "r²SCAN": -7.8}, "spread_in_decades": 1.5, "rate_over_that_with_D_for_every_moving_H": 1.5}}, "electrons_in_HSE06": {"gap of amorphous In₃GaZn₂O₈, eV": 2.26, "start": {"iao_charges": {"H261": -0.28, "Hf158": 1.52, "Hf177": 1.48, "Hf163": 1.44, "O252": -0.76}, "localised orbitals over the valence edge of amorphous In₃GaZn₂O₈": [{"eV": 5.56, "spin": "both", "filling": 0.0, "largest_shares": {"Hf177": 0.15, "Hf158": 0.09, "H261": 0.08, "Hf163": 0.04}}]}, "top": {"iao_charges": {"H261": 0.2, "Hf158": 1.39, "Hf177": 1.32, "Hf163": 1.3, "O252": -0.76}, "localised orbitals over the valence edge of amorphous In₃GaZn₂O₈": [{"eV": 2.86, "spin": "both", "filling": 1.0, "largest_shares": {"H261": 0.28, "Hf158": 0.16, "O252": 0.1, "Hf177": 0.09}}, {"eV": 5.61, "spin": "both", "filling": 0.0, "largest_shares": {"Hf177": 0.08, "Hf158": 0.06, "Hf163": 0.04, "H261": 0.04}}]}, "end": {"iao_charges": {"H261": 0.37, "Hf158": 1.58, "Hf177": 1.49, "Hf163": 1.46, "O252": -0.83}}}, "ends_in_HSE06": {"start": [{"atom": "H261", "bonds_angstrom": {"Hf158": 2.02, "Hf163": 2.163, "Hf177": 2.239}, "bond_angles_degrees": [94.3, 107.5, 110.3]}, {"atom": "Hf158", "bonds_angstrom": {"O226": 2.004, "H261": 2.02, "O258": 2.021, "O223": 2.094, "O100": 2.216, "O241": 2.242, "O219": 2.621}}, {"atom": "Hf177", "bonds_angstrom": {"O255": 2.042, "O214": 2.061, "O252": 2.113, "O232": 2.124, "O241": 2.131, "O120": 2.215, "H261": 2.239}}, {"atom": "Hf163", "bonds_angstrom": {"O202": 2.031, "O88": 2.084, "O97": 2.137, "O252": 2.137, "H261": 2.163, "O223": 2.173, "O127": 2.248, "O232": 2.337}}, {"atom": "O252", "bonds_angstrom": {"Hf177": 2.113, "Hf170": 2.116, "Hf163": 2.137, "Hf178": 2.816}, "bond_angles_degrees": [77.1, 88.4, 98.8, 103.6, 135.7, 157.5]}], "end": [{"atom": "H261", "bonds_angstrom": {"O92": 0.982}}, {"atom": "Hf158", "bonds_angstrom": {"O258": 1.953, "O226": 2.037, "O223": 2.09, "O100": 2.146, "O241": 2.242, "O219": 2.302}}, {"atom": "Hf177", "bonds_angstrom": {"O255": 2.02, "O214": 2.027, "O252": 2.078, "O241": 2.093, "O232": 2.14, "O120": 2.173}}, {"atom": "Hf163", "bonds_angstrom": {"O88": 2.05, "O202": 2.063, "O97": 2.08, "O223": 2.133, "O252": 2.138, "O127": 2.192, "O232": 2.284}}, {"atom": "O252", "bonds_angstrom": {"Hf177": 2.078, "Hf163": 2.138, "Hf170": 2.424}, "bond_angles_degrees": [97.7, 105.1, 140.8]}]}, "near_atoms_in_HSE06_angstrom": {"start": {"H261": [0.88, 0.08, 0.89], "O252": [0.17, 0.07, -1.37], "Hf177": [1.49, -1.41, -0.66], "Hf163": [1.06, 1.78, -0.44], "O92": [-2.19, 0.53, 0.72], "O202": [-0.28, 2.52, 0.89], "O232": [2.81, 0.25, -0.66], "Hf170": [-1.26, -1.02, -2.49], "Hf166": [-1.55, 1.61, 2.2], "O255": [0.45, -2.26, -2.2], "O88": [-0.37, 2.72, -1.63], "Hf158": [2.31, 0.26, 2.3], "O87": [-1.7, -2.3, 1.55], "O241": [2.53, -1.67, 1.18], "O223": [2.41, 2.06, 1.24], "O219": [-0.05, 0.66, 3.36], "O139": [-3.1, -0.67, -1.47], "O120": [1.0, -3.41, 0.15], "O137": [-1.53, 0.88, -3.38], "O97": [2.11, 2.18, -2.26], "Hf167": [-3.78, 1.07, -0.36], "Hf178": [0.21, 1.98, -3.45], "O221": [-3.03, 2.87, -0.51], "O214": [3.25, -2.22, -1.37], "O127": [1.67, 3.94, -0.33], "O242": [1.37, 0.5, -4.13], "Hf168": [0.01, -4.13, -1.49], "Hf153": [0.28, 4.38, 1.32], "Hf160": [4.45, -1.22, 0.31], "Hf144": [1.96, 3.67, -5.47], "O207": [4.36, -1.62, 6.69], "O195": [4.54, 4.65, -6.62], "O191": [-3.64, 4.8, -7.27], "In27": [3.87, -0.99, 8.83], "O250": [-5.46, -3.8, -8.25], "O218": [3.31, -4.9, -9.11], "In5": [-5.26, 5.25, -8.71], "O240": [2.63, -0.65, 11.16], "In9": [4.57, -3.15, -10.29], "O260": [4.79, -4.83, -11.57]}, "top, those over 0.1 Å from the start": {"H261": [0.0, 0.0, 0.0], "O252": [-0.02, 0.01, -1.13], "Hf170": [-1.33, -1.09, -2.53]}, "end, those over 0.1 Å from the start": {"H261": [-1.32, 0.38, 0.08], "O252": [0.06, 0.0, -0.88], "Hf177": [1.53, -1.47, -0.75], "Hf163": [1.09, 1.84, -0.52], "O92": [-2.08, 0.54, 0.69], "Hf170": [-1.34, -1.08, -2.54], "Hf166": [-1.45, 1.72, 2.32], "Hf158": [2.31, 0.3, 2.48], "O241": [2.37, -1.51, 1.16], "O223": [2.27, 1.99, 1.25], "O219": [0.16, 0.66, 3.2], "Hf178": [0.21, 2.04, -3.55], "O221": [-3.0, 2.82, -0.61], "Hf144": [2.09, 3.74, -5.5], "O207": [4.35, -1.71, 6.55], "O195": [4.22, 4.53, -6.36], "In27": [3.73, -0.96, 9.21], "O250": [-5.52, -3.86, -8.11], "O218": [3.29, -5.04, -9.1], "In5": [-5.35, 5.5, -9.33], "In9": [4.59, -2.92, -10.43], "O260": [4.97, -4.81, -11.36]}}, "run_times": ["r²SCAN relaxation in our DFT code (260 atoms): 135 s on 16 vCPUs (AMD EPYC).", "r²SCAN single point with a search for lower states in our DFT code, 4 runs (260 atoms): 209 to 2,153 s each on 32 vCPUs (AMD EPYC, Intel Xeon).", "sketches of the reaction's routes from a model of springs: 6 s on 2 vCPUs (AMD EPYC).", "searches for saddles and their ends with a learned potential, and not DFT (260 atoms): 35 s on one shared H100.", "r²SCAN single point in our DFT code, 4 runs (260 atoms): 99 to 127 s each on 16 vCPUs (AMD EPYC, Intel Xeon).", "r²SCAN relaxation of a reaction's end in our DFT code, 4 runs (260 atoms): 187 to 484 s each on 16 vCPUs (AMD EPYC, Intel Xeon).", "r²SCAN elastic band in our DFT code (260 atoms): 2,965 s on 32 vCPUs (Intel Xeon).", "HSE06 relaxation in our DFT code (260 atoms): 35 s on one H200.", "HSE06 single point with a search for lower states in our DFT code (260 atoms): 1,199 s on 32 vCPUs (AMD EPYC).", "HSE06 relaxation of a reaction's end in our DFT code, 2 runs (260 atoms): 21 to 32 s each on one H200.", "HSE06 elastic band in our DFT code (260 atoms): 250 s on one H200.", "HSE06 single point with a search for lower states in our DFT code, 3 runs (260 atoms): 58 to 65 s each on one H200.", "HISS single point with a search for lower states in our DFT code, 3 runs (260 atoms): 82 to 101 s each on one H200.", "HISS single point with a search for lower states in our DFT code (260 atoms): 1,479 s on 32 vCPUs (AMD EPYC).", "r²SCAN displacements of hydrogen in our DFT code, 3 runs (260 atoms): 505 to 568 s each on 16 vCPUs (AMD EPYC, Intel Xeon)."]}